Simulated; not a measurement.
{"property": "capture of carriers at a defect's level", "host": "Hf₀.₅Zr₀.₅O₂ in hafnia's polar orthorhombic form, with Hf and Zr in alternate (001) planes", "formula": "HfZrO4", "space_group": "Pc", "defect": "La on a site of Hf next to Si on a site of Hf", "symbol": "La_Hf–Si_Hf", "level": "(-2/-3)", "series": ["Capture at the levels of La_Hf–Si_Hf in Hf₀.₅Zr₀.₅O₂ in hafnia's polar orthorhombic form, with Hf and Zr in alternate (001) planes", "Capture at the (-2/-3) level of La_Hf in Hf₀.₅Zr₀.₅O₂ in hafnia's polar orthorhombic form, with Hf and Zr in alternate (001) planes, alone and with a neighbouring defect", "Capture at the (-2/-3) level of Si_Hf in Hf₀.₅Zr₀.₅O₂ in hafnia's polar orthorhombic form, with Hf and Zr in alternate (001) planes, alone and with a neighbouring defect"], "method": "Every value is calculated by DFT, and not measured, in our plane-wave PAW DFT code. Each is under its method's name: the screened hybrid HSE06; DD-r²SCAN, which is r²SCAN with a share of 1/ε∞ = 0.205 of unscreened exact exchange; the middle-range hybrid HISS; or plain r²SCAN, whose gap is too narrow. The cell has 144 sites, on r²SCAN's lattice, with one mean-value k-point and smooth cutoffs centred on 510 eV (HSE06 and HISS) and 540 eV (DD-r²SCAN and r²SCAN). Each charge's start came from a search of many sites, shapes and spins in r²SCAN and HSE06, on an earlier build. HSE06 relaxed those starts. To find two states that a downhill path joins, one charge's structure is then given the other charge and relaxed. Each method relaxed both states at those spins, and followed each along the line through the minima, with closed shells kept unpolarised. Lower electronic states were searched for at both minima's structures, and not at the other points. The points take a looser SCF tolerance than the default, which moved a test's energy by under 0.2 meV. Where the carrier leaves its orbital on the defect, the difference of the two curves is extended as a straight line. Levels have Kumagai and Oba's correction (Phys. Rev. B 89, 195205), and count from that method's own band edges. The ions beyond the cell are added, as a second vibration that a point charge displaces, to the relaxation energies, Huang–Rhys factors, light, barriers and cross-sections. Cross-sections follow Alkauskas, Yan and Van de Walle (Phys. Rev. B 90, 075202), on each method's anharmonic curves. All take HSE06's electron–phonon coupling with the bands within 26 meV of the edge, uncorrected for the cell's charge, and a point charge's Sommerfeld factor at HSE06's harmonic mean mass. That analysis is by our own code. There is no spin–orbit coupling, dispersion term, vibrational entropy or narrowing of the gap by vibrations.", "lab_check": {"result": "This kind missed most of the marks that were set before it was compared with measurements. Only its levels passed. The figures are HSE06's, mostly for Si, Ge and GaN, and no gate oxide or silicon nitride was checked.", "levels": "Passed in HSE06 and DD-r²SCAN, and missed in the other two. 55 of 57 were found, and missed by 0.13 eV on average (10% of the gap), and by up to 0.67. DD-r²SCAN's missed by 0.13, HISS's by 0.18 and r²SCAN's by 0.28. Differences within a host missed by 0.14 eV, which is 90% of their mean size, though those over 0.2 eV had the right sign in 93% of pairs. The only three in oxides (Ga₂O₃ and ZnO) were all about 0.4 eV too shallow (34 to 71% of their depth). HSE06's gaps of GaN and AlN are 8% too narrow, and the other hybrids' 5 to 16% too wide. Oxides' gaps may be further off.", "relaxation_energies": "Missed. 20 were too large by 0.17 eV on average (53% of the measured mean), as an offset and not a factor, and the other hybrids' were larger still. In GaN about 0.07 eV of that comes from how the measured ones are defined. Changes within a host were good to 28%, and those over 0.1 eV had the right sign in 96% of pairs. Ten phonon energies were 37% too low, largely as they leave out the ions beyond the cell.", "light": "Missed. All 16 energies were too low, by 0.45 eV on average (17%; DD-r²SCAN's missed by 12% and HISS's by 11%) and by up to 1.3 in ZnO, though changes over 0.2 eV within a host all had the right sign. Ten widths in GaN were within 11% on average, but their order was unreliable.", "cross_sections": "Missed badly. 30 of 44 got a value. The 16 that release under three times their relaxation energy were off by a median factor of 10, and by up to 10⁵. The other 14 were off by a median factor of about 6,000, and by up to 10¹⁰ or more, nearly all too low, as were all 7 at attractive centres.", "barriers": "Missed. The cross-sections' own had a value for only 11, which missed by 0.02 eV on average, or as much as their size. Of the 16 classical barriers on the curves, 8 were under 0.1 eV, and the rest were 0.12 to 2.3 eV. So a high barrier or a small cross-section here doesn't show that the real capture is slow."}, "known_error": "A random sample, of 69 levels of 25 defects, was repeated in HSE06 in a cell about twice as large, at one k-point. In gaps over 2 eV the levels moved by 0.3% of the gap on average, the relaxation energies by 1.5% of their mean and the barriers by 5% of theirs. In narrower gaps those were 1.3%, 7% and 27%, the last mostly in a few cases. Cross-sections typically moved under twofold, but at worst by over 10⁵ (in Ge). By the later, fuller set of those repeats, about one in nine distances between the minima, and one in seven Huang–Rhys factors, moved by 10% or more. Searching 26 crossings in all coordinates changed their barriers by about 20% of their mean, and lowered 5 by over 0.1 eV. In a small cell, VASP's HSE06 repeated 172 sums of the two relaxation energies to 0.3% of their mean in the wider gaps, and to 0.5% in the narrower. In one more it ended in another electronic state, and was 55% higher. A barrier that rests on an extended curve is rough. Searching 61 defects again, with three times the random moves, found a lower state at 7 of their 183 stable charges (4%).", "definitions": "Q is the mass-weighted distance along the straight line from the higher charge's minimum (x = 0) to the lower's (x = 1). A charge's relaxation energy is its energy at the other's structure above its own minimum. Its phonon energy is from the cell's curvature along Q about that minimum, and its Huang–Rhys factor counts the phonons in its relaxation. A barrier on the curves is the least classical energy at which the two states meet, with the carrier at its band's edge. Tunnelling or a crossing off the line can make a real activation energy far lower, and a repulsive centre's field adds to it. Marcus's is (released − λ)²/4λ, for the mean relaxation energy λ, where the two are within twofold. A capture is inverted if it releases more than the final charge's relaxation energy. Light's energies are vertical ones, between the level and that band's edge. They're given where they lie in the gap and both charges keep the carrier on the defect, and don't show that it glows. A width is at half height, for a Gaussian. It takes one vibration along the line for all those in the cell, and so is narrower than they would give wherever soft and stiff ones both take part. A cross-section is for direct capture by many phonons alone, into one final structure, and is the coefficient over √(3kT/m), with the density-of-states mass. It leaves out capture through excited or hydrogen-like states, other vibrations, Auger capture and light, so a real one can be far larger. The carrier is taken to be in its band, though many oxides trap holes by themselves. A host's atom between the sites, with an empty site beside it, has sometimes just swung aside by about 1 Å, with its bonds whole. A small v is a vacancy.", "notes_with_values_in_HSE06_unless_they_name_another_method": ["In this host HSE06 traps a hole with no defect, about 0.35 eV from its band's edge. So a defect binds one only by as much as its level is deeper than that.", "Some of these results are doubtful; see the notes after them."], "band_gap_eV": {"HSE06": 5.62, "DD-r²SCAN": 6.33, "HISS": 6.49, "r²SCAN": 4.47}, "level_above_valence_band_eV": {"HSE06": 5.11, "DD-r²SCAN": 5.67, "HISS": 5.93, "r²SCAN": 4.41}, "distance_between_the_minima_u½Å": {"HSE06": 2.4, "DD-r²SCAN": 2.62, "HISS": 2.46, "r²SCAN": 2.54}, "longest_move_of_an_atom_Å": {"HSE06": 0.22, "DD-r²SCAN": 0.23, "HISS": 0.23, "r²SCAN": 0.23}, "part_of_each_relaxation_energy_from_ions_beyond_the_cell_eV": 0.29, "states": [{"charge": -2, "net_spin_μB": 1, "structure_in_HSE06": "One La lies on a 7-fold site of Hf, with 8 O at 2.22 to 2.93 Å. One Si lies 0.64 Å from a 7-fold site of Hf, with 3 O at 1.65 to 1.69 Å. Those two atoms are 3.65 Å apart.", "relaxation_energy_eV": {"HSE06": 1.36, "DD-r²SCAN": 1.44, "HISS": 1.51, "r²SCAN": 1.23}, "phonon_energy_meV": {"HSE06": 40, "DD-r²SCAN": 38, "HISS": 42, "r²SCAN": 35}, "Huang_Rhys_factor": {"HSE06": 30.0, "DD-r²SCAN": 34.0, "HISS": 33.0, "r²SCAN": 30.0}}, {"charge": -3, "net_spin_μB": 0, "structure_in_HSE06": "One La lies on a 7-fold site of Hf, with 8 O at 2.22 to 2.96 Å. One Si lies 0.53 Å from a 7-fold site of Hf, with 3 O at 1.71 to 1.82 Å. Those two atoms are 3.61 Å apart.", "relaxation_energy_eV": {"HSE06": 1.01, "DD-r²SCAN": 1.06, "HISS": 1.18, "r²SCAN": 0.78}, "phonon_energy_meV": {"HSE06": 36, "DD-r²SCAN": 34, "HISS": 39, "r²SCAN": 30}, "Huang_Rhys_factor": {"HSE06": 23.0, "DD-r²SCAN": 26.0, "HISS": 27.0, "r²SCAN": 20.0}}], "electron_capture": {"reaction": "La_Hf–Si_Hf(-2) + e⁻ → La_Hf–Si_Hf(-3)", "centre": "repulsive", "energy_released_eV": {"HSE06": 0.51, "DD-r²SCAN": 0.66, "HISS": 0.57, "r²SCAN": 0.06}, "barrier_on_the_curves_eV": {"HSE06": 0.08, "DD-r²SCAN": 0.05}, "Marcus's_barrier_eV": {"HSE06": 0.09, "DD-r²SCAN": 0.07, "HISS": 0.11, "r²SCAN": 0.22}, "absorbed_light_that_frees_the_carrier_eV": {"HSE06": 1.87, "DD-r²SCAN": 2.1, "HISS": 2.07, "r²SCAN": 1.29}, "direct_multiphonon_cross_section_at_300_K_cm²": {"HSE06": 3.3e-19, "DD-r²SCAN": 1.2e-18, "HISS": 1.4e-19, "r²SCAN": 1.6e-21}, "its_range_among_the_hybrids_in_decades": 0.9, "in_HSE06": {"coupling_eV_per_u½Å": 0.03, "coupling_taken_at": "La_Hf–Si_Hf(-3)", "Sommerfeld_factor_at_300_K": 0.0004, "coefficient_at_300_K_cm³_per_s": 2.9e-12, "cross_section_cm²": {"150 K": 1.5e-20, "450 K": 1.6e-18}, "its_activation_energy_near_300_K_eV": 0.11}}, "hole_capture": {"reaction": "La_Hf–Si_Hf(-3) + h⁺ → La_Hf–Si_Hf(-2)", "centre": "attractive", "energy_released_eV": {"HSE06": 5.11, "DD-r²SCAN": 5.67, "HISS": 5.93, "r²SCAN": 4.41}, "barrier_on_the_curves_eV": {"HSE06": "over 2.5", "DD-r²SCAN": "over 2.5", "HISS": "over 2.5"}, "Marcus's_barrier_eV": {"HSE06": "over 2.5", "DD-r²SCAN": "over 2.5", "HISS": "over 2.5", "r²SCAN": "over 2.5"}, "emitted_light_eV": {"HSE06": 3.74, "DD-r²SCAN": 4.23, "HISS": 4.42, "r²SCAN": 3.18}, "its_width_at_0_K_eV": {"HSE06": 0.62, "DD-r²SCAN": 0.62, "HISS": 0.65, "r²SCAN": 0.58}, "doubts_on_the_cross_section": "In HSE06 the capture releases over three times its relaxation energy, where one vibration gives far too little, and other routes usually take over. An attractive centre often captures much faster through its hydrogen-like states.", "direct_multiphonon_cross_section_at_300_K_cm²": {"HSE06": "under 1e-24", "DD-r²SCAN": "under 1e-24", "HISS": "under 1e-24", "r²SCAN": "under 1e-24"}, "in_HSE06": {"coupling_eV_per_u½Å": 0.0078, "coupling_taken_at": "La_Hf–Si_Hf(-3)", "Sommerfeld_factor_at_300_K": 27.0}}, "agreement_between_methods": {"the_level_lies": {"in the gap's upper half": "HSE06, DD-r²SCAN, HISS and r²SCAN"}, "the_lower_barrier_on_the_curves_is": {"the electron's": "HSE06, DD-r²SCAN, HISS and r²SCAN"}, "the_electron's_capture_is": {"not inverted": "HSE06, DD-r²SCAN, HISS and r²SCAN"}, "the_hole's_capture_is": {"inverted": "HSE06, DD-r²SCAN, HISS and r²SCAN"}, "range_of_λ_among_the_hybrids_as_percent_of_its_mean": 13}, "atoms_in_HSE06": {"orbital_that_takes_the_carrier": "By Löwdin's projections at x = 0.5 and one k-point, which can make like atoms differ, it has 60% on Si1 (mostly s), and 3% on the half of the atoms that is furthest from the defect.", "bonds_and_near_distances_that_change_most_Å_from_-2_to_-3": ["O2–Si1 1.685 → 1.822", "O3–Si1 1.695 → 1.803", "Zr3–O1 2.154 → 2.069", "Zr2–O3 2.231 → 2.162", "Zr1–O2 2.257 → 2.190", "O1–Si1 1.646 → 1.708"], "columns": "atom | place at x = 0, in Å from the defect's middle | move to x = 1, in Å | moments at x = 0 and 1, in μB | Bader charges likewise", "nearest_atoms": ["La1 | -1.51 -1.01 0.00 | 0.01 -0.02 -0.01 | 0.01 0.00 | 2.19 2.18", "Si1 | 1.51 1.01 0.00 | -0.10 0.07 -0.12 | 0.54 0.00 | 2.52 1.86", "O1 | 0.55 -0.07 -0.78 | 0.06 -0.21 0.02 | 0.07 0.00 | -1.56 -1.54", "O2 | 1.77 0.48 1.58 | 0.03 0.00 -0.02 | 0.04 0.00 | -1.55 -1.51", "O3 | 3.00 0.61 -0.71 | 0.03 -0.03 -0.06 | 0.04 0.00 | -1.55 -1.51", "O4 | -2.41 0.79 -0.93 | 0.03 0.02 0.02 | 0.00 0.00 | -1.36 -1.37", "O5 | -2.91 -2.27 1.34 | 0.01 -0.01 0.00 | 0.00 0.00 | -1.37 -1.38", "O6 | -0.82 -0.10 2.09 | 0.00 0.01 -0.02 | 0.00 0.00 | -1.35 -1.35", "O7 | -0.25 -2.58 -1.38 | -0.01 -0.07 -0.01 | 0.00 0.00 | -1.39 -1.39", "O8 | -3.14 -2.25 -1.37 | -0.01 -0.01 0.01 | 0.00 0.00 | -1.38 -1.38", "O9 | -0.09 -2.56 1.31 | 0.01 0.00 0.00 | 0.00 0.00 | -1.37 -1.37", "O10 | 2.52 2.96 1.25 | 0.02 0.08 0.03 | 0.04 0.00 | -1.35 -1.34", "O11 | 2.47 3.10 -1.46 | 0.14 0.14 -0.06 | 0.04 0.00 | -1.36 -1.36", "O12 | -0.32 2.59 1.26 | -0.05 0.05 0.04 | 0.04 0.00 | -1.34 -1.33", "Zr1 | 3.52 1.60 2.46 | -0.04 -0.01 -0.03 | 0.01 0.00 | 2.72 2.71", "Zr2 | 3.52 1.63 -2.62 | 0.00 -0.01 0.03 | 0.01 0.00 | 2.74 2.73", "Zr3 | 0.92 -1.13 -2.62 | 0.01 -0.02 0.01 | 0.01 0.00 | 2.73 2.71"]}, "curves_in_HSE06": {"columns": "x | Q in u½Å | the cell's energy in eV above its own minimum, of La_Hf–Si_Hf(-2) | of La_Hf–Si_Hf(-3). Brackets mark a point that the curve leaves out, as one charge's electrons are changing their state there or before it, and a dash one that wasn't obtained.", "points": ["-1.57 | -3.76 | 2.500 | –", "-1.13 | -2.71 | 1.385 | (2.427)", "-0.74 | -1.77 | 0.598 | (1.757)", "-0.36 | -0.86 | 0.142 | (1.192)", "0.00 | 0.00 | 0.000 | 0.720", "0.25 | 0.60 | 0.069 | 0.435", "0.50 | 1.20 | 0.273 | 0.206", "0.75 | 1.80 | 0.610 | 0.054", "1.00 | 2.40 | 1.075 | 0.000", "1.41 | 3.37 | 2.087 | 0.155", "1.79 | 4.30 | 3.323 | 0.606", "2.20 | 5.28 | 4.858 | 1.396", "2.64 | 6.33 | 6.703 | 2.588"]}, "host_crystal": {"primitive_cell_Å": ["0.0000 5.0511 0.0000", "-0.0077 0.0000 5.0781", "5.2654 0.0000 -0.0080"], "supercell_matrix": [[-2, 1, -1], [1, -2, -1], [-1, -2, 1]], "nearest_image_Å": 12.5, "means_over_directions_in_r²SCAN": {"optical_permittivity": 4.88, "static_permittivity": 23.6, "mean_longitudinal_optical_phonon_meV": 83}, "masses_of_one_band_and_valley_in_HSE06": {"electron": {"density_of_states": 1.8, "harmonic_mean": 1.8}, "hole": {"density_of_states": 2.5, "harmonic_mean": 1.7}}}, "notes_on_the_results": {"notes_with_values_in_HSE06_unless_they_name_another_method": ["La_Hf–Si_Hf(-2) is never the lowest charge (a negative U), by at least 0.15 eV: -1 and -3 are equal at 5.25 eV from the valence band's edge.", "At the other charge's structure La_Hf–Si_Hf(-3) has a lower electronic state than the one whose values are given: by 0.09 eV in DD-r²SCAN (net spin 0 μB), 0.07 eV in HISS (net spin 0 μB) and 0.10 eV in r²SCAN (net spin 0 μB)."]}, "run_times": ["HSE06 relaxation and search for lower electronic states in our DFT code, 3 runs (144 atoms): 29 to 34 s each on one H100.", "HSE06 in our DFT code: both charges' relaxations, the points of both curves, and the searches for lower electronic states (144 atoms): 240 s on one H100.", "HSE06 relaxation of the perfect supercell, and band edges in the primitive cell, in our DFT code (144 atoms): 24 s on one H200.", "HSE06 electron–phonon couplings with the band edges in our DFT code (144 atoms): 72 s on one H100.", "DD-r²SCAN in our DFT code: both charges' relaxations, the points of both curves, and the searches for lower electronic states (144 atoms): 294 s on one H100.", "DD-r²SCAN relaxation of the perfect supercell, and band edges in the primitive cell, in our DFT code (144 atoms): 24 s on one H200.", "HISS in our DFT code: both charges' relaxations, the points of both curves, and the searches for lower electronic states (144 atoms): 292 s on one H100.", "HISS relaxation of the perfect supercell, and band edges in the primitive cell, in our DFT code (144 atoms): 34 s on one H200.", "r²SCAN in our DFT code: both charges' relaxations, the points of both curves, and the searches for lower electronic states (144 atoms): 1,125 s on 32 vCPUs (Intel Xeon 6975P-C).", "r²SCAN relaxation of the perfect supercell, and band edges in the primitive cell, in our DFT code (144 atoms): 17 s on 32 vCPUs (AMD EPYC)."]}